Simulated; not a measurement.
{"formula": "AuZn3", "space_group": "P6_3/mmc", "property": "plasma frequency and Fermi velocity", "method": {"name": "r²SCAN", "program": "The DFT code and BoltzTraP2 26.3.1", "known_error": "In our tests on 28 metals, its plasma frequencies missed the measured ones by 13% in the median and were mostly too high, most of all in the magnets Fe and FeSn, at 1.7 and 2.6 times the measured."}, "notes": ["BoltzTraP2 interpolated the bands from 915 irreducible k-points. The sums over the Fermi surface are at 300 K, without spin–orbit coupling. The plasma frequency is Drude's, unscreened. All electrons are taken to have one mean free path λ, which isn't calculated. Correlations that make electrons heavier are left out."], "caution": "The crystal's structure or ground state is in some doubt; see the notes after the results.", "structure": {"cell": {"a": 5.552, "c": 4.431}, "sites": [["Au", "2c", "1/3", "2/3", 0.25], ["Zn", "6h", 0.8348, 0.6696, 0.25]], "relaxed_in": "r²SCAN", "starting_structure": "a calculated one from the Materials Project"}, "values": {"plasma_frequency_eV": 8.45, "rms_fermi_velocity_1e5_m_per_s": 13.9, "resistivity_times_mean_free_path_1e-16_ohm_m2": 9.73, "lowest_plasma_frequency_eV": 8.39, "highest_plasma_frequency_eV": 8.58, "resistivity_times_mean_free_path_along_best_axis_1e-16_ohm_m2": 9.39, "resistivity_times_mean_free_path_along_worst_axis_1e-16_ohm_m2": 9.92}, "ground_state": {"method": "r²SCAN", "program": "dft", "energy_above_hull_meV_per_atom": 17, "magnetic_order": "none"}, "notes_on_the_results": {"notes": ["The plasma frequency is 8.39 eV in the ab plane and 8.58 along c, with a root mean square of 8.45. On their own k-mesh, these sums have 0.21 states per eV and atom at the Fermi level.", "The resistivity times λ is 9.92 × 10⁻¹⁶ Ω m² in the ab plane and 9.39 along c, with a harmonic mean of 9.73.", "The remaining notes are on the crystal's structure and ground state.", "The crystal lies 17 meV per atom above another structure of this formula, a measured one (COD 1510324) in space group Pm-3n."]}, "run_times": {"this_property": ["r²SCAN single point with band energies, 2 runs (8 atoms, 441 k-points): 19 s (bands at 72 k-points) and 21 s (bands at 152 k-points) on 4 vCPUs (Intel Xeon).", "r²SCAN single point with band energies, 5 runs (8 atoms, 441 k-points): from 11 s (bands at 363 k-points) to 23 s (bands at 915 k-points) on 16 vCPUs (Intel Xeon), summing to 91 s.", "BoltzTraP2, band interpolation and Boltzmann transport, 4 runs (8 atoms): from 7 s (6 bands, 363 irreducible k-points) to 18 s (7 bands, 72 irreducible k-points) on 4 vCPUs (AMD EPYC), summing to 50 s.", "Together these used 30 vCPU-minutes."]}}